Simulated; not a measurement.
{"material": "amorphous C₆₅Si₁₇N₁₁H₇ at 2.891 g/cm³", "nominal_atomic_percent": {"C": 65.0, "H": 7.0, "N": 11.0, "Si": 17.0}, "how_its_cells_were_made": "Learned potentials (NEPs) cooled 6 melts of about 104 atoms (starting temperature 4000 K) at 8.8 to 35 K/ps, at the stated density. Of several coolings of each, the amorphous one of lowest energy was annealed by the learned potential PET-MAD. The amorphous ones were 6 from NEP89. VASP, in r²SCAN+rVV10 without spin, then relaxed each glass's atoms at 0 K. Springs hindered gas molecules from forming while it was hot. The density is an input. So fast a quench leaves far more dangling bonds than a real film has, and the composition may really crystallise or unmix.", "caution": "Some of these results are doubtful; see the notes after them.", "cell": "Number 2 of 6. One cell's values scatter about the glass's.", "atoms_in_the_cell": {"C": 70, "H": 8, "N": 12, "Si": 18}, "structure": {"method": "A learned potential's quench, last relaxed in r²SCAN+rVV10 by our DFT code.", "cubic_cell_side_angstrom": 9.563, "positions_angstrom": {"C": [[0.24, 6.53, 5.62], [6.13, 5.55, 1.97], [7.27, 3.0, 8.02], [5.37, 3.28, 5.43], [3.71, 1.58, 8.04], [6.94, 1.66, 4.66], [5.76, 3.08, 7.87], [5.65, 0.9, 6.63], [5.1, 8.97, 6.13], [5.5, 5.41, 6.77], [1.14, 2.1, 7.39], [2.14, 8.08, 0.06], [6.37, 3.6, 3.32], [1.48, 5.71, 4.89], [4.24, 7.07, 2.25], [3.75, 8.84, 6.83], [6.72, 6.51, 1.11], [5.37, 4.04, 4.19], [5.72, 1.1, 9.35], [5.84, 5.88, 8.17], [5.4, 0.65, 2.31], [0.46, 7.22, 7.97], [5.58, 3.91, 6.6], [2.99, 2.49, 8.84], [2.89, 7.7, 6.21], [2.76, 4.37, 1.15], [1.64, 2.75, 8.51], [6.23, 6.47, 5.9], [6.69, 4.3, 2.16], [7.74, 0.46, 4.99], [0.86, 3.67, 9.24], [9.34, 2.41, 6.8], [1.78, 0.93, 6.92], [2.98, 6.92, 7.57], [5.19, 1.63, 7.98], [0.25, 5.71, 2.65], [9.41, 4.39, 3.54], [3.62, 3.31, 0.44], [4.09, 2.33, 1.42], [7.29, 2.54, 3.69], [4.44, 5.14, 3.78], [0.14, 6.18, 7.05], [9.02, 5.45, 0.29], [6.1, 7.85, 6.65], [1.79, 7.0, 8.61], [9.24, 4.45, 8.74], [3.67, 8.13, 9.54], [5.61, 7.49, 8.03], [5.08, 1.33, 1.09], [0.39, 5.29, 1.26], [6.89, 0.16, 9.23], [9.46, 3.86, 6.21], [1.24, 5.07, 3.56], [3.24, 7.43, 3.09], [4.99, 5.93, 2.66], [8.19, 1.97, 7.72], [4.56, 7.7, 0.97], [0.77, 0.03, 6.35], [7.12, 5.43, 8.65], [9.55, 4.87, 7.33], [3.08, 0.62, 7.22], [7.81, 4.21, 8.36], [5.61, 1.81, 5.34], [4.1, 7.9, 8.12], [5.97, 7.55, 0.68], [7.74, 5.99, 0.2], [1.35, 4.35, 0.77], [6.52, 8.2, 9.06], [8.72, 4.41, 4.9], [8.05, 0.52, 8.16]], "H": [[7.5, 7.75, 8.87], [1.85, 7.71, 1.05], [3.55, 3.01, 5.14], [2.75, 0.67, 1.4], [5.74, 6.55, 4.93], [1.79, 6.05, 9.14], [3.11, 5.38, 0.94], [7.51, 3.98, 1.52]], "N": [[6.53, 9.48, 2.45], [0.83, 8.38, 3.85], [8.9, 1.55, 1.42], [7.75, 7.28, 3.8], [2.96, 0.46, 4.36], [3.55, 2.5, 2.67], [1.98, 0.57, 2.06], [9.01, 8.59, 1.6], [5.27, 8.86, 4.68], [1.3, 9.31, 9.28], [2.62, 3.2, 4.73], [0.51, 1.79, 3.92]], "Si": [[6.86, 8.72, 4.0], [3.52, 5.17, 7.22], [2.3, 8.89, 3.25], [7.17, 9.47, 6.66], [4.75, 4.31, 8.9], [9.24, 7.49, 2.92], [9.37, 1.14, 5.32], [1.17, 8.07, 5.53], [4.6, 0.78, 4.03], [2.9, 4.2, 3.06], [1.79, 4.2, 5.92], [7.99, 6.11, 5.1], [2.21, 1.81, 3.66], [0.57, 0.31, 1.15], [3.22, 6.53, 4.7], [7.77, 0.19, 1.31], [0.13, 9.02, 8.02], [8.95, 2.6, 2.88]]}}, "density": {"method": "It's an input.", "g_per_cm3": 2.89}, "pressure": {"method": "The static pressure at that density, in r²SCAN+rVV10 by our DFT code.", "known_error": "It was within 1.5 GPa of VASP's in 19 films. It depends on the quench, and isn't a prediction of a deposited film's stress.", "gpa": 7.0}, "thermal_conductivity": {"method": "Calculated by the harmonic theory of Allen and Feldman, in r²SCAN+rVV10 without spin, by our plane-wave PAW DFT code. That relaxed the cell's atoms again at its volume, to 0.003 eV/Å, and found its force constants by perturbation theory, at 500 eV and the k-point (¼, ¼, ¼). They were interpolated to 4×4×4 wavevectors. The long-ranged forces of the Born charges are left out in this cell, where the filled and empty levels at that k-point, which may be a defect's, lie within 0.5 eV, and the levels there are smeared by 0.05 eV. A mode's diffusivity sums its couplings to the others by the heat flux, and we gave that sum's delta function a Gaussian's standard deviation of 2.3 meV, which is four spacings of the lower half of the modes. The modes have Bose–Einstein statistics, and the structure is frozen at every temperature. Anharmonicity, the long free paths of sound waves, any electrons' heat and a film's interfaces are left out.", "known_error": "It failed its check, and can read far too low. For 17 films of silicon nitride, silicon and carbon at room temperature, it gave a median 0.7 of the measured value, and 0.4 to 1.0 for eight in ten. It told them apart no better than one constant does. Hydrogenated silicon came out at a third of the measured value, and a bulk diamond-like carbon at under a tenth. Three carbon films read 0.8 to 1.5 at room temperature, and 0.4 to 0.9 at 100 K.", "cautions": ["Some of these results are doubtful; see the notes after them."], "at_300_k_w_per_m_k": 1.43, "along_x_y_and_z_at_300_k_w_per_m_k": [1.47, 1.45, 1.37], "by_temperature_w_per_m_k": {"100 K": 0.436, "150 K": 0.752, "200 K": 1.03, "250 K": 1.25, "300 K": 1.43, "400 K": 1.68, "500 K": 1.83, "600 K": 1.93}, "notes_on_the_results": {"cautions": ["In this cell, halving or doubling the Gaussian changes the value at 100 K by 26%."]}}, "notes_on_the_results": {"caution": ["Some or all of this glass's cells have partly unmixed, into domains about as wide as a cell. So the values can depend on the cell's size, and needn't be a uniform glass's."]}, "run_times": ["r²SCAN+rVV10 relaxation, perturbation theory and Allen–Feldman sums in our DFT code (108 atoms): 358 s on 16 vCPUs (AMD EPYC)."]}